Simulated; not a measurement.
{"formula": "C15H14Cl2", "space_group": "P-1", "property": "band gap", "method": {"name": "HSE06, without phonons or spin–orbit coupling, but for the values that name the coupling", "program": "dft", "known_error": "In our tests on crystals of molecules or rare-gas atoms, HSE06's gap was 2 to 4.6 eV narrower than our G₀W₀'s and 3.8 narrower than one measured band gap, though 0.3 above one edge of absorption."}, "notes": ["Coordinates of k are in the reciprocal axes of the conventional cell."], "structure": {"cell": {"a": 5.96, "b": 10.107, "c": 11.05, "alpha": 101.49, "beta": 97.78, "gamma": 101.66}, "sites": [["C", "2i", 0.0049, 0.2393, 0.2556], ["C", "2i", 0.0093, 0.7737, 0.5045], ["C", "2i", 0.1003, 0.2745, 0.4001], ["C", "2i", 0.1053, 0.8046, 0.4207], ["C", "2i", 0.1168, 0.8453, 0.2086], ["C", "2i", 0.1661, 0.4299, 0.3932], ["C", "2i", 0.1887, 0.4776, 0.1105], ["C", "2i", 0.2306, 0.8468, 0.3292], ["C", "2i", 0.2438, 0.8946, 0.1238], ["C", "2i", 0.2423, 0.3468, 0.2789], ["C", "2i", 0.343, 0.2625, 0.3663], ["C", "2i", 0.3476, 0.4096, 0.1818], ["C", "2i", 0.4011, 0.0572, 0.7252], ["C", "2i", 0.4742, 0.8931, 0.3599], ["C", "2i", 0.4845, 0.9455, 0.1573], ["H", "2i", 0.0018, 0.1345, 0.2045], ["H", "2i", 0.0208, 0.4775, 0.3734], ["H", "2i", 0.0704, 0.1946, 0.8173], ["H", "2i", 0.0305, 0.3995, 0.0621], ["H", "2i", 0.1515, 0.7259, 0.7731], ["H", "2i", 0.1533, 0.8939, 0.0315], ["H", "2i", 0.1424, 0.5595, 0.1758], ["H", "2i", 0.214, 0.0193, 0.6982], ["H", "2i", 0.2742, 0.5224, 0.042], ["H", "2i", 0.3052, 0.4965, 0.4674], ["H", "2i", 0.3562, 0.1587, 0.3212], ["H", "2i", 0.4169, 0.0129, 0.9077], ["H", "2i", 0.4361, 0.1086, 0.5486], ["H", "2i", 0.4944, 0.3178, 0.4386], ["Cl", "2i", 0.3863, 0.4622, 0.7409], ["Cl", "2i", 0.422, 0.275, 0.0702]], "relaxed_in": "r²SCAN+rVV10", "starting_structure": "a measured one from the Crystallography Open Database"}, "values": {"band_gap_eV": 4.47, "gap_type": "direct", "valence_top_at": "Γ", "conduction_bottom_at": "Γ", "least_direct_gap_eV": 4.47, "band_gap_with_spin_orbit_eV": 4.47}, "ground_state": {"method": "r²SCAN+rVV10", "program": "dft", "energy_above_hull_meV_per_atom": 257, "band_gap_eV": 3.71, "magnetic_order": "none"}, "notes_on_the_results": {"notes": ["The conduction bands are as low at the zone-boundary point k = (0.5, 0, −0.5), to within 0.01 eV.", "Spin–orbit coupling doesn't change the gap in r²SCAN on this structure, and so is taken not to change HSE06's."]}, "run_times": {"this_property": ["HSE06 single point with band energies (62 atoms, 12 k-points, bands at 6 k-points): 39 s on 32 vCPUs (Intel Xeon).", "r²SCAN single point, 2 runs (62 atoms): 5 s (16 k-points) and 39 s (72 k-points) on 16 vCPUs.", "r²SCAN single point with band energies, 2 runs (62 atoms, 16 k-points): 8 s (bands at 31 k-points) and 25 s (bands at 80 k-points) on 16 vCPUs.", "r²SCAN+SOC single point with band energies (62 atoms, 16 k-points, with a search for the band edges over many further k-points): 21 s on 16 vCPUs (AMD EPYC).", "Together these used 47 vCPU-minutes.", "Of these, the runs added for a study of the band edges with spin–orbit coupling (methods run: r²SCAN, r²SCAN+SOC) used 26 vCPU-minutes.", "A calculation may also rest on runs that weren't added for it."]}}